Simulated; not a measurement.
{"film": "amorphous In–Zn oxide (In:Zn = 2:1)", "defect": "one H in an oxygen vacancy", "series": "Single H atoms in oxygen vacancies in amorphous In–Zn oxide (In:Zn = 2:1), from site to site", "method": "Plane-wave PAW DFT in our DFT code, at the one k-point (¼, ¼, ¼) and at the film's own fixed lattice. r²SCAN found the structures, with the middle of a smooth cutoff at 330 eV in the searches and then at 540 eV. HSE06, DD-PBE0 and HISS are single points at those structures, at 510 eV. DD-PBE0 has 1/ε∞ = 0.246 of exact exchange, by the film's calculated ε∞, and HISS is a double range-separated hybrid. An even number of electrons was relaxed without spin, and then tested for a lower magnetic state in r²SCAN, but in the hybrids only at saddles with a narrow gap. \"HSE06, relaxed\" is no single point, but has each structure converged again in HSE06. At each charge DFT relaxed starting structures about the site, and for a full shell that stayed there a learned potential proposed more. The lowest form at the site was taken, which needn't be the lowest in the cell. Where hops were searched, it then settled, step by step, into any lower minimum that it reaches with its electrons kept, either over less than 0.2 eV or, if that minimum is no hop away, by a way no higher than its lowest hop. Values are for the settled form unless they say otherwise. Only forms with the H on metal were searched, and a hydroxyl beside trapped electrons may lie lower. Further electrons count as the defect's if a metal within 4.2 Å of the H has a good share of them, so their trap may be a new bond beside it. Some starts at −1 moved metals or an O by 1 to 3 Å to make room for one, and how fast such a form arises is unknown. The learned potential followed up only the first round of those starts, and only where that gave a new or lower form. A formation energy has the Fermi level at the conduction edge, counts O from ½O₂ and H from ½H₂ at rest, and has Kumagai and Oba's correction for a charge's images. A level (q/q′) is the Fermi level at which those charges tie. Levels are counted from the same method's conduction edge in the perfect cell, with its atoms at rest, so a negative one is in the gap and a positive one in the band. That edge is at Γ, from a 2×2×2 mesh. Electrons that spread over more than a quarter of the atoms are the band's, and give no value. Atoms' shares and charges, lengths and harmonic wavenumbers are r²SCAN's. A free energy adds the ideal gas and three modes for each atom that comes or goes, and no other change in the film's vibrations or edges. To see whether the glass itself had relaxed, each full shell's form was undone, with any missing O put back in the best of up to 25 holes. A form one hop away wasn't, and may include such a gain. It's the end of one of the lowest few hops, and others may end lower. In, Ga and Zn count as bonded to O within 2.65, 2.35 and 2.5 Å, and to H within 2.45, 2.2 and 2.25. A bond to O is broken or made if it passes that by 0.15 Å on both sides. Coordinates are in Å from the O, the vacant site, the H or the middle of two H.", "film's_making": "The film is modelled by 8 cubic, periodic and stoichiometric cells of 168 atoms, with no surface and no hydrogen of their own. A learned potential cooled each from a melt, at 30 K/ps from 1,900 to 700 K, at no pressure. Most compositions were cooled more slowly, but those like this one then tend to crystallise. r²SCAN relaxed the cells to zero pressure, though a cube keeps a shear stress of about 1 GPa, and aged them: it put a vacancy (neutral, and +2) or a proton at each O, or a hydride beside each metal atom, relaxed, undid that and relaxed again, and kept any form that was over 0.04 eV lower with no O–O or metal–metal bond. A wider search can still find lower ones. A sputtered or ALD film isn't made so, and its structure may differ.", "known_errors": "At 34 sites r²SCAN's search was repeated with twice the effort and another seed. Of their 60 forms, 49 kept their energy within 0.05 eV. Seven came out lower, by up to 0.4 eV (about 30% of r²SCAN's gap), and four higher, by up to 0.75. Forms in five compositions were relaxed again in cells eight times as large, in r²SCAN at the lower cutoff and with no new search. Some bare vacancies then gave their electrons to the band, and fell by 0.4 to 1.5 eV (30% of r²SCAN's gap or more), so the small cell can hold forms that a film wouldn't. They were all three neutral ones whose filled level lay within 0.3 eV of the conduction edge, three of 13 from there to 0.7, and seven of nine at +1 within 0.6, but none of 13 deeper forms. With electrons kept at the defect, 39 levels moved by 0.05 eV (root mean square; 4% of that gap), and 81 formation energies by 0.06, but 20 others, in which more than five atoms move over 0.5 Å, by 0.18 (15%). At the same structures, 16 r²SCAN levels differed in VASP by 0.04 eV, and 40 formation energies by 0.07 (root mean squares; 3 and 5% of the gap). From each method's conduction edge, 29 levels lay on average 0.57 eV higher in r²SCAN than in the RPA with G₀W₀'s edge, and 0.40 higher in HSE06 (19 and 14% of G₀W₀'s gap). DD-PBE0's and HISS's differed from the RPA's by 2 and 5% of it (root mean squares), though their gaps are 17% wider. Those tests were made before starts that rearrange the film were added at −1. With about twice the starts, that form's energy then stayed within 0.05 eV at 11 of 16 sites, fell at two, by up to 0.7 eV (about half of r²SCAN's gap), and rose at three, by up to 0.5. In cells eight times as large, 20 forms with two electrons trapped beside one H were relaxed again too. Five of the nine whose filled level lay over r²SCAN's conduction edge or within 0.3 eV of it gave them to the band, but none of 11 deeper ones. With their electrons kept, their levels moved by 0.05 eV (root mean square; 3% of r²SCAN's gap). ", "lab_check": "We found no measured thermodynamic level or formation energy of this defect in an amorphous film, so those and their trends with composition are unchecked. In crystalline ZnO, r²SCAN makes H on an O site a shallow donor, as is observed. Five of hydrogen's harmonic wavenumbers in crystalline ZnO and In₂O₃ were 5.3% from measured ones in r²SCAN (root mean square, with the stretches' anharmonicity taken out), which just misses our bar of 5%. This defect's two were 8% low and 5% high. HSE06's gap of amorphous InGaZnO₄ is 21% under measured ones, and DD-PBE0's and HISS's are 8 to 9% over.", "cell": {"atoms": "In48 Zn24 O96", "side_Å": 13.01, "film's_density_g/cm³": 6.48}, "site": "cell 6, site 158 (In3), an O that was chosen at random, apart from its cell's others", "that_O_in_the_perfect_film": {"its_metals_(and_how_many_O_each_has)": "In at 2.09 Å (6 O), In at 2.09 Å (5 O), In at 2.12 Å (5 O)", "Bader_charge_e": -1.28, "electron's_potential_energy_over_the_mean_at_O_eV": 0.17, "atoms_within_3.5_Å_xyz": "O 0.00 0.00 0.00; In 0.43 0.24 2.03; In 1.85 0.35 -0.91; In -1.72 -1.15 -0.46; O -1.46 -1.00 2.23; O -1.00 1.98 1.80; O 2.72 0.04 1.03; O -0.51 -2.41 -1.66; Zn 1.14 -2.82 -0.66; O 1.06 0.63 -2.88; Zn -0.37 -0.73 -3.04; O -2.15 -0.09 -2.34; O 2.53 -1.56 -1.45; O 0.88 -2.98 1.23; In -2.84 0.83 1.87"}, "cell's_gap_eV": {"r²SCAN": 0.78, "HSE06": 1.84, "DD-PBE0": 2.48, "HISS": 2.74, "HSE06, relaxed": 1.9}, "calculated_static_permittivity_in_the_correction": 14.2, "charges": [{"charge": "+1", "starting_structures": "27", "hydrogen_is": "H on metal", "hydrogen": [{"nearest_O_Å": 2.619, "its_metals": "In at 1.88 Å (4 O), In at 1.95 Å (5 O)", "Bader_charge_e": -0.45}], "from_the_chosen_site_Å": 0.72, "film's_change": {"furthest_move": "O by 0.90 Å", "move_over_0.5_Å": "2 O and 1 Zn", "bonds_broken": "1 In–O and 1 Zn–O", "bonds_made": "1 In–O and 1 Zn–O"}, "atoms_within_3.5_Å_xyz": "H 0.00 0.00 0.00; In 1.62 -0.23 -0.93; In 0.30 -0.14 1.92; O -1.66 -1.40 1.46; O 2.37 -0.54 1.09; O -1.24 1.45 1.86; O 0.70 -0.01 -2.83; In -2.46 -1.87 -0.47; Zn -1.92 2.50 0.28; O 2.45 1.66 -1.15; Zn -0.72 -1.37 -2.94; O 2.20 -2.17 -1.36; O -2.47 -0.63 -2.22; O -1.03 2.96 -1.41; O -0.93 -2.95 -1.49", "H's_wavenumbers_cm⁻¹": [1407, 1046, 496], "formation_energy_eV": {"r²SCAN": 2.35, "HSE06": 2.32, "DD-PBE0": 2.61, "HISS": 2.95, "HSE06, relaxed": 2.34}, "of_which_the_images'_correction_in_r²SCAN_eV": 0.1, "a_lower_form_one_hop_away": {"hop": "from H on metal to a hydroxyl", "barrier_in_r²SCAN_eV": 1.42, "formation_energy_eV": {"r²SCAN": 1.97, "HSE06": 1.79, "DD-PBE0": 2.08, "HISS": 2.47, "HSE06, relaxed": 1.79}}, "to_add_for_a_free_energy_eV": {"for its O, against 0.2 bar of O₂": {"100 °C": -0.38}, "for its H, against 0.05 bar of H₂": {"100 °C": 0.3}, "note": "Those two gases can't be in equilibrium together. In H₂, water sets a far lower potential for O, which wasn't calculated."}}, {"charge": "0", "starting_structures": "2, of which 2 gave electrons to the conduction band", "no_form": "r²SCAN found none here, and the hybrids weren't tried."}, {"charge": "−1", "starting_structures": "65, of which 60 gave electrons to the conduction band", "hydrogen_is": "H on metal", "hydrogen": [{"nearest_O_Å": 2.551, "its_metals": "In at 1.78 Å (4 O), In at 2.00 Å (5 O)", "Bader_charge_e": -0.46}], "trapped_electrons": {"of_the_highest_filled_level": "In with 4 O has 18% (and gains 0.57 e), In with 4 O has 17% (and gains 0.56 e)", "closest_of_those_metals": "In–In at 2.85 Å, against 3.27 in the perfect film"}, "from_the_chosen_site_Å": 1.74, "film's_change": {"furthest_move": "O by 1.10 Å", "move_over_0.5_Å": "2 O and 1 In", "bonds_broken": "1 In–O", "bonds_made": "1 In–O and 2 Zn–O"}, "atoms_within_3.5_Å_xyz": "H 0.00 0.00 0.00; In -0.53 -1.42 -0.94; In -0.95 0.64 1.64; O 0.41 -1.13 2.25; O 0.77 1.90 1.56; O -1.74 2.03 0.08; O -0.48 -0.19 -2.68; In 2.21 0.05 1.71; O -2.57 -0.83 -0.81; Zn 0.09 2.95 0.01; In -2.35 1.00 -1.72; O 1.10 -2.48 -1.78; O -2.31 -0.80 2.30; O -0.85 -3.33 0.02", "H's_wavenumbers_cm⁻¹": [1690, 834, 675], "trapped_electrons'_Kohn–Sham_level_eV": {"r²SCAN": -0.24, "HSE06": -0.82, "DD-PBE0": -1.45, "HISS": -1.37, "HSE06, relaxed": -0.99}, "formation_energy_eV": {"r²SCAN": 4.47, "HSE06": 4.03, "DD-PBE0": 3.75, "HISS": 4.0, "HSE06, relaxed": 3.97}, "of_which_the_images'_correction_in_r²SCAN_eV": 0.07, "to_add_for_a_free_energy_eV": {"for its O, against 0.2 bar of O₂": {"100 °C": -0.38}, "for its H, against 0.05 bar of H₂": {"100 °C": 0.31}, "note": "Those two gases can't be in equilibrium together. In H₂, water sets a far lower potential for O, which wasn't calculated."}}], "level_(+1/−1)_from_the_conduction_edge_eV": {"r²SCAN": 1.06, "HSE06": 0.85, "DD-PBE0": 0.57, "HISS": 0.52, "HSE06, relaxed": 0.81}, "that_level_with_the_lower_forms_one_hop_away_eV": {"r²SCAN": 1.25, "HSE06": 1.12, "DD-PBE0": 0.83, "HISS": 0.76, "HSE06, relaxed": 1.09}, "stable_charge_at_the_conduction_edge,_before_any_hop": {"r²SCAN": "+1", "HSE06": "+1", "DD-PBE0": "+1", "HISS": "+1", "HSE06, relaxed": "+1"}, "those_methods_agree_on_it": true, "formation_energy_of_this_site's_vacancy_with_no_H,_before_any_settling_elsewhere,_by_charge_eV": {"+2": {"r²SCAN": 1.56, "HSE06": 1.54, "DD-PBE0": 2.13, "HISS": 2.52, "HSE06, relaxed": 1.57}, "0": {"r²SCAN": 2.97, "HSE06": 2.7, "DD-PBE0": 2.71, "HISS": 3.11, "HSE06, relaxed": 2.66}}, "energy_of_filling_it_from_H₂,_for_each_H,_with_electrons_at_the_conduction_edge_eV": {"from charge 0 to +1": {"r²SCAN": -0.62, "HSE06": -0.38, "DD-PBE0": -0.1, "HISS": -0.16, "HSE06, relaxed": -0.32}, "from charge +2 to +1": {"r²SCAN": 0.78, "HSE06": 0.78, "DD-PBE0": 0.48, "HISS": 0.43, "HSE06, relaxed": 0.77}}, "notes": ["At charge −1, in r²SCAN, the highest filled level lies over the conduction edge or within 0.3 eV of it, so in a larger cell the band may take its electrons."], "note_on_the_runs": "A run of rough relaxations has up to four, with the time of all and the steps of the longest.", "run_times": ["rough r²SCAN relaxations of a search, in our DFT code, 29 runs (168 atoms): 49 to 906 s each on 4 vCPUs (AMD EPYC, Intel Xeon).", "relaxations with a learned potential, and not DFT (168 atoms): 6 s on one shared H100.", "rough r²SCAN relaxations of a search, in our DFT code, 2 runs (168 atoms): 72 to 78 s each on 8 vCPUs (AMD EPYC).", "r²SCAN relaxation and single point, in our DFT code, 3 runs (168 atoms): 157 to 251 s each on 8 vCPUs (AMD EPYC).", "single points in HSE06, DD-PBE0, HISS, with the search for lower states, in our DFT code, 2 runs (168 atoms): 40 to 42 s each on one H200.", "HSE06 relaxation and single point, in our DFT code, 2 runs (168 atoms): 20 to 33 s each on one H200.", "r²SCAN force constants by finite differences, in our DFT code, 3 runs (168 atoms): 174 to 357 s each on 8 vCPUs (AMD EPYC, Intel Xeon).", "single points in HSE06, DD-PBE0, HISS, with the search for lower states, in our DFT code (168 atoms): 48 s on one H100.", "HSE06 relaxation and single point, in our DFT code (168 atoms): 26 s on one H100.", "the molecule O₂ in each method, in our DFT code (2 atoms): 246 s on 8 vCPUs (AMD EPYC).", "the molecule H₂ in each method, in our DFT code (2 atoms): 141 s on 8 vCPUs (AMD EPYC).", "single points in r²SCAN, HSE06, DD-PBE0, HISS, with the search for lower states, in our DFT code (168 atoms): 130 s on one H200.", "single points in HSE06, with the search for lower states, in our DFT code (168 atoms): 42 s on one H100."]}